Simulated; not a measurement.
{"title": "Mn dissolved in IrO₂", "series": ["Guests in IrO₂, between the sites", "Guests in IrO₂, on the Ir site", "Guests in IrO₂, on the O site", "Mn in conducting borides, oxides and phosphides, between the sites", "Mn in conducting borides, oxides and phosphides, on a metal's site", "Mn in conducting borides, oxides and phosphides, on a non-metal's site"], "method": "Plane-wave PAW DFT in our DFT code, in a neutral periodic cell of the ideal crystal, of fixed size, at 0 K, with no zero-point energy or spin–orbit coupling. The learned potential PET-MAD-S 1.6 proposed starting structures, and gives none of the values. r²SCAN relaxed them with quicker settings: a 2×2×2 k-mesh, a smearing of 0.2 eV, coarser grids, larger cores for a host's late metals, and plane waves that fade out around 390 eV. r²SCAN's energies are single points at those structures, on a 5×5×5 mesh (interpolated from a coarser one) with that cutoff at 570 eV and a search for lower electronic and magnetic states, and are extrapolated from a smearing of 0.1 eV to none. PBEsol, RPBE and optB86b-vdW gave single points on the coarse mesh, with spin only where r²SCAN has moments and with those structures stretched to each one's own lattice, and take r²SCAN's correction for the mesh.", "definitions": "A solution energy is that of putting one guest atom in the crystal, and is positive where that costs energy. The guest comes from face-centred cubic Mn (not the measured α phase), begun antiferromagnetic, whose atoms' moments, in μB, are 3.7 in r²SCAN, 0.8 in PBEsol, 2.1 in RPBE and 1.3 in optB86b-vdW. A removed host atom goes to a reservoir at either of two limits. Each is where the host meets that pure element (face-centred cubic Ir; O₂ gas) or, if that comes first, where the other element's vacancies cost nothing. Each method has its own limits, which are named as in r²SCAN. These are outer bounds, which ignore antisites, the host's other compounds and any that the guest would form. A relaxation volume is by how much the defect would swell the crystal at a fixed shape (which the bulk modulus also assumes), from the cell's pressure. The strain energy is roughly what that swelling would take off the solution energy, and hasn't been taken off. A route's highest saddle includes the making of any vacancy, and so is its activation energy in equilibrium, along its easiest direction. Routes and sites that aren't listed aren't compared, and may be lower.", "known_errors": "These solution energies haven't been checked against measurements. Interstitials' barriers in compounds haven't been checked against measurements. In compounds, activation energies were on average 51% off the measured ones, and 9 of 10 were too high. That misses our mark for the values. In tests, a final mesh 1.6 times as dense moved 9 solution energies by 0.03 eV on average (0.9% of their size, and 0.06 eV at most). Cells of twice the size moved 15 solution energies by 0.05 eV on average (1.4% of their size, and 0.19 eV at most). VASP in our DFT code's place moved 9 solution energies by 0.01 eV on average (0.3% of their size, and 0.03 eV at most).", "doubts": ["Some of these results are doubtful; see the notes after them."], "host": {"name": "IrO₂", "structure": "rutile", "space_group": "P4_2/mnm (136)", "r²SCAN lattice constants, Å": [4.488, 4.488, 3.161], "r²SCAN bulk modulus, GPa": 305, "supercell": "144 sites, at least 12.69 Å from their images", "formation energy, eV per atom": {"r²SCAN": -0.95, "PBEsol": -0.88, "RPBE": -0.61, "optB86b-vdW": -0.95}, "r²SCAN mean Bader charges, e": {"Ir": 1.86, "O": -0.93}, "r²SCAN chemical potentials, in eV from the pure elements'": {"Ir-rich": {"Ir": 0.0, "O": -1.43}, "O-rich": {"Ir": -2.86, "O": 0.0}}}, "sites": {"on the Ir site": {"solution energy, eV": {"against pure Ir": {"r²SCAN": -2.93, "PBEsol": -2.41, "RPBE": -2.58, "optB86b-vdW": -2.54}, "Ir-rich": {"r²SCAN": -2.93, "PBEsol": -2.41, "RPBE": -2.58, "optB86b-vdW": -2.54}, "O-rich": {"r²SCAN": -5.79, "PBEsol": -5.07, "RPBE": -4.41, "optB86b-vdW": -5.38}}, "agreement": "r²SCAN, PBEsol, RPBE and optB86b-vdW put its value against pure Ir from -2.93 to -2.41 eV, a spread of 18% of r²SCAN's value.", "in r²SCAN": {"guest's nearest atoms' distances, Å": {"O": [1.92, 1.92, 1.93, 1.93, 1.93, 1.93]}, "guest's Bader charge, e": 1.98, "guest's Bader volume, Å³": 7.1, "guest's moment, μB": 2.69, "relaxation volume, Å³": -4.1, "those distances in the perfect crystal, Å": {"O": [1.96, 1.96, 1.99, 1.99, 1.99, 1.99]}, "guest's distance from the site, Å": 0.0, "largest move of a host atom, Å": 0.07, "strain energy of the fixed cell, eV": 0.01, "atoms around the guest (x y z from it, Å)": "O -1.36 -1.36 0.00; O 1.36 1.36 0.00; O 0.85 -0.85 -1.51; O -0.85 0.85 -1.51; O -0.85 0.85 1.51; O 0.85 -0.85 1.51; Ir 0.00 0.00 -3.11; Ir 0.00 0.00 3.11; O 1.39 -3.12 0.00; O 3.12 -1.39 0.00; O -1.39 3.12 0.00; O -3.12 1.39 0.00"}}, "on the O site": {"solution energy, eV": {"against pure O": {"r²SCAN": 3.73, "PBEsol": 4.47, "RPBE": 3.53, "optB86b-vdW": 4.29}, "Ir-rich": {"r²SCAN": 2.3, "PBEsol": 3.15, "RPBE": 2.62, "optB86b-vdW": 2.87}, "O-rich": {"r²SCAN": 3.73, "PBEsol": 4.47, "RPBE": 3.53, "optB86b-vdW": 4.29}}, "agreement": "r²SCAN, PBEsol, RPBE and optB86b-vdW put its value against pure O from 3.53 to 4.47 eV, a spread of 25% of r²SCAN's value.", "in r²SCAN": {"guest's nearest atoms' distances, Å": {"O": [1.98, 2.01, 2.06, 2.57], "Ir": [2.33, 2.39, 2.51]}, "guest's Bader charge, e": 1.23, "guest's Bader volume, Å³": 8.9, "guest's moment, μB": 3.54, "relaxation volume, Å³": 7.9, "those distances in the perfect crystal, Å": {"Ir": [1.96, 1.99, 1.99], "O": [2.43]}, "guest's distance from the site, Å": 1.43, "largest move of a host atom, Å": 0.14, "strain energy of the fixed cell, eV": 0.04, "atoms around the guest (x y z from it, Å)": "O -1.66 0.98 0.42; O 0.65 1.50 -1.17; O -1.10 -1.31 -1.16; Ir -0.23 -2.27 0.46; Ir 2.10 0.07 -1.14; Ir -0.25 2.46 0.42; O 0.61 1.53 1.97; O -1.16 -1.37 2.01; Ir 1.96 0.06 1.88; Ir -2.57 0.09 -1.20; O 2.90 0.93 0.40; O 1.17 -0.79 -2.74; Ir -2.53 0.07 2.01; O 0.63 -3.04 -1.16; O -1.66 0.95 -2.76; O -3.39 -0.77 0.41"}}, "added, as an interstitial": {"solution energy, eV": {"r²SCAN": 0.85, "PBEsol": 1.75, "RPBE": 1.47, "optB86b-vdW": 1.51}, "agreement": "r²SCAN, PBEsol, RPBE and optB86b-vdW put it from 0.85 to 1.75 eV, a spread of 106% of r²SCAN's value.", "in r²SCAN": {"form": "The guest lies off the sites, 1.81 Å from the nearest.", "guest's nearest atoms' distances, Å": {"O": [1.94, 1.94, 1.94, 1.94], "Ir": [2.5, 2.5, 2.5, 2.5]}, "guest's Bader charge, e": 1.45, "guest's Bader volume, Å³": 8.0, "guest's moment, μB": 3.47, "relaxation volume, Å³": 11.8, "atoms around the guest (x y z from it, Å)": "O 0.95 1.48 -0.82; O -1.48 0.95 0.83; O 1.48 -0.96 0.83; O -0.96 -1.48 -0.82; Ir 2.36 -0.02 -0.82; Ir -0.03 -2.36 0.82; Ir -2.36 0.02 -0.82; Ir 0.02 2.36 0.82; O 1.41 -0.88 -2.38; O -1.41 0.88 -2.38; O 0.88 1.41 2.38; O -0.88 -1.41 2.38; Ir 0.00 -2.28 -2.39; Ir 0.00 2.28 -2.39; Ir 2.28 0.00 2.40; Ir -2.28 0.00 2.40; O 3.15 0.84 0.80; O 0.84 -3.15 -0.79; O -0.84 3.15 -0.79; O -3.15 -0.84 0.80", "strain energy of the fixed cell, eV": 0.09}}}, "compared": {"Ir-rich": {"lowest of these sites": {"r²SCAN": "Ir site", "PBEsol": "Ir site", "RPBE": "Ir site", "optB86b-vdW": "Ir site"}, "each route's highest saddle over the guest on its lowest site, eV": {"as an interstitial": {"r²SCAN": 3.97, "PBEsol": 4.51, "RPBE": 4.3, "optB86b-vdW": 4.36}, "by Ir vacancies": {"r²SCAN": 8.41, "PBEsol": 7.21, "RPBE": 5.94, "optB86b-vdW": 7.18}}, "lowest of these routes": {"r²SCAN": "as an interstitial", "PBEsol": "as an interstitial", "RPBE": "as an interstitial", "optB86b-vdW": "as an interstitial"}}, "O-rich": {"lowest of these sites": {"r²SCAN": "Ir site", "PBEsol": "Ir site", "RPBE": "Ir site", "optB86b-vdW": "Ir site"}, "each route's highest saddle over the guest on its lowest site, eV": {"as an interstitial": {"r²SCAN": 6.83, "PBEsol": 7.16, "RPBE": 6.12, "optB86b-vdW": 7.19}, "by Ir vacancies": {"r²SCAN": 5.56, "PBEsol": 4.55, "RPBE": 4.12, "optB86b-vdW": 4.34}}, "lowest of these routes": {"r²SCAN": "by Ir vacancies", "PBEsol": "by Ir vacancies", "RPBE": "by Ir vacancies", "optB86b-vdW": "by Ir vacancies"}}}, "notes_on_the_results": {"doubts": ["The route by Ir vacancies has doubts, which its own record lists."]}, "run_times": ["r²SCAN relaxation of the perfect supercell, in our DFT code (144 atoms): 59 s on 16 vCPUs (AMD EPYC).", "r²SCAN single points at the full cutoff, on the fine mesh with a search for lower electronic states, and on the coarse mesh, in our DFT code, 7 runs (144 to 145 atoms): 436 to 1,456 s each on 32 vCPUs (AMD EPYC, AMD EPYC 9755, Intel Xeon).", "single points in PBEsol, RPBE, optB86b-vdW, in our DFT code, 4 runs (144 to 145 atoms): 159 to 10,242 s each on 8 vCPUs (AMD EPYC, AMD EPYC 9755, Intel Xeon).", "relaxations of a reference crystal or molecule in each functional, in our DFT code, 8 runs (1 to 6 atoms): 8 to 145 s each on 8 vCPUs (AMD EPYC, Intel Xeon).", "a search for single sites' forms with the learned potential PET-MAD-S 1.6, which only proposes structures, 2 runs (144 atoms): 169 to 194 s each on 4 vCPUs (AMD EPYC).", "r²SCAN relaxations of one site, in our DFT code, 2 runs (144 atoms): 386 to 987 s each on 8 vCPUs (Intel Xeon).", "a search for forms and paths with the learned potential PET-MAD-S 1.6, which only proposes structures (145 atoms): 700 s on 8 vCPUs (Intel Xeon).", "a stretch of the search for the lowest path, which is many r²SCAN relaxations and elastic bands, in our DFT code, 4 runs (145 atoms): 2 to 4,639 s each on 16 vCPUs (AMD EPYC, Intel Xeon)."]}